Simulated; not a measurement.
{"formula": "CaTi4(PO4)6", "space_group": "R-3", "property": "surface energy and band edges", "of": {"face": "(0 0 0 1)", "termination": "Ti, with 3 O at 0.16 Å beneath it as cut"}, "method": {"name": "r²SCAN on a slab, with HSE06 for the band edges that are marked so", "program": "dft", "known_error": "In our tests on ten faces, ionisation energies were on average 0.4 eV off in HSE06 and 0.8 in r²SCAN, and up to 1.1 and 1.7 too low (MgO), and seven faces' affinities 0.3 and 0.4 eV off on average, and up to 0.9 and 1.2; the surface energy is untested."}, "notes": ["The band edges are the crystal's own, and leave out the face's states in the gap.", "The cut breaks 9.8 Ti–O (1.87 Å) bonds per nm², for the two new faces together.", "The slab is bare and stoichiometric. A learned potential (PET-OMat) chose its cut and starting positions, from which r²SCAN relaxed it, with its middle held. A reconstruction may have been missed.", "The remaining notes are on the crystal's structure and ground state.", "In a wide-gap oxide of Ti, V, Nb, Ta, Mo or W, the gap in r²SCAN is typically 0 to 15% below the measured edge of absorption, by our tests."], "caution": "Some of these results are doubtful; see the notes after them.", "values": {"surface_energy_J_per_m2": 1.14, "ionisation_energy_eV": 8.23, "electron_affinity_eV": 4.89, "ionisation_energy_hse06_eV": 9.05, "electron_affinity_hse06_eV": 4.41, "gap_at_face_eV": 3.06, "empty_surface_states_below_conduction_bottom_eV": 0.27, "tensile_surface_stress_averaged_over_directions_N_per_m": 2.0, "outer_atoms_move_out_from_slab_middle_A": {"Ti": -0.66}}, "structure": {"cell": {"a": 8.402, "c": 22.045}, "sites": [["Ca", "3a", 0, 0, 0], ["Ti", "6c", 0, 0, 0.1479], ["Ti", "6c", 0, 0, 0.3583], ["P", "18f", 0.0055, 0.2873, 0.7477], ["O", "18f", 0.0015, 0.812, 0.1929], ["O", "18f", -0.0089, 0.8171, 0.9135], ["O", "18f", 0.0666, 0.2134, 0.6949], ["O", "18f", 0.0672, 0.2165, 0.4047]], "relaxed_in": "r²SCAN", "starting_structure": "a calculated one from the Materials Project", "slab": {"atoms": 105, "thickness_A": 22.0, "surface_cell": {"a": 8.4, "b": 8.4, "gamma": 120.0}}}, "ground_state": {"method": "r²SCAN", "program": "dft", "energy_above_hull_meV_per_atom": 0, "magnetic_order": "none"}, "notes_on_the_results": {"notes": ["Relaxing moves O atoms by up to 1.7 Å, so the values are of a face that has rearranged, and may no longer end as it was cut.", "The surface energy isn't converged with thickness: a thinner slab gives 1.28 J/m².", "Another cut of this face gives 0.77 J/m²."]}, "run_times": {"this_property": ["The learned potential PET-OMat, first guess at the structure, which DFT may not use (35 atoms): 9 s on 4 vCPUs (Intel Xeon).", "The learned potential PET-OMat, screening and relaxations of candidate slabs, 4 runs: from 2.5 min (at most 128 atoms, 1 face) to 12 min (at most 128 atoms, 9 faces) on 16 vCPUs (AMD EPYC), summing to 31 min.", "r²SCAN relaxation in a fixed cell, 7 runs (4 k-points, cell with vacuum): from 22 s (70 atoms, 10 steps) to 2.2 min (175 atoms, 7 steps) on 16 vCPUs (AMD EPYC), summing to 6.3 min.", "r²SCAN single point, 12 runs: from 7 s (70 atoms, 4 k-points, cell with vacuum) to 6.0 min (105 atoms, 49 k-points, cell with vacuum) on 16 vCPUs (AMD EPYC), summing to 13 min.", "r²SCAN single point, 4 runs: from 28 s (70 atoms, 4 k-points, cell with vacuum) to 34 s (35 atoms, 36 k-points) on 4 vCPUs (AMD EPYC), summing to 2.0 min.", "r²SCAN single point with band energies, 3 runs (cell with vacuum): from 37 s (105 atoms, 9 k-points, bands at 8 k-points) to 3.3 min (175 atoms, 6 k-points, bands at 17 k-points) on 16 vCPUs (AMD EPYC), summing to 4.5 min.", "r²SCAN single point with band energies (35 atoms, 16 k-points, bands at 1 k-point): 8 s on 4 vCPUs (AMD EPYC).", "HSE06 single point with band energies (35 atoms, 16 k-points, bands at 1 k-point): 29 s on 16 vCPUs (AMD EPYC).", "HSE06 single point, 3 runs (cell with vacuum): from 43 s (70 atoms, 4 k-points) to 2.0 min (105 atoms, 2 k-points) on 16 vCPUs (AMD EPYC), summing to 3.5 min.", "Together these used 16 vCPU-hours.", "These runs were for 5 cuts of its faces together."]}}